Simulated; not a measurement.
{"formula": "C8H24FeGe4N2S10", "space_group": "I-4", "property": "orbital make-up of the electronic states", "method": {"name": "r²SCAN+rVV10, with Löwdin's projections of the states", "program": "our DFT code", "known_error": "In our tests on 61 crystals, our DFT code and VASP agreed within 0.05 eV on a centre and 1 point on a share nine times in ten, but another choice of orbitals often changes a share by 10 to 60% of itself, and typically moves a centre by 0.1 eV, or by 0.3 for an early metal's d and 0.7 for a metal's p."}, "notes": ["Our DFT code projects the states on free atoms' orbitals, made orthogonal by Löwdin's method, and our own script averages over energy, so counts and shares are approximate.", "A shell's centre is the mean energy of the middle 80% of its filled states, over all its element's atoms, and its marks are the means around their 10% and 90% points. Its count includes its share of the bonds, so a formally empty shell has one too.", "What a shell has below the lowest energy that is counted, as in the 2s bands of N, O and F, is left out, so its count can be short.", "Energies are from the valence-band top, and states are counted down to −12 eV, or −17 for Ge 4s. A shell may have gaps between its marks, so its centre is a mean and needn't be a level. Weight in a distant band can pull a mark far out, and the centre too.", "The shares of the highest filled and the lowest empty state are means over any states that are degenerate with them. Those within 0.3 eV can differ, since a flatter band nearby can outweigh that state.", "The rest of the states lies in shells that aren't named, such as most elements' outer s, or in no orbital, as between the atoms. Most metals' empty p shells aren't projected on, so their neighbours' counts and shares take in part of that weight.", "The remaining notes are on the crystal's structure and ground state.", "Without a U, the gap in r²SCAN+rVV10 of a compound with moments on an open d shell can be several times too narrow.", "r²SCAN+rVV10 can choose the wrong magnetic order, or give one to a crystal that really has none."], "values": {"filled_shells": {"N 2p": {"electrons_per_atom": 2.3, "centre_eV": -8.13, "lower_mark_eV": -9.8, "upper_mark_eV": -5.9}, "H 1s": {"electrons_per_atom": 0.6, "centre_eV": -6.95, "lower_mark_eV": -9.5, "upper_mark_eV": -5.9}, "Fe 3d": {"electrons_per_atom": 6.3, "centre_eV": -3.1, "lower_mark_eV": -4.8, "upper_mark_eV": -0.4}, "Ge 4s": {"electrons_per_atom": 1.2, "centre_eV": -11.22, "lower_mark_eV": -15.6, "upper_mark_eV": -7.1}, "Ge 4p": {"electrons_per_atom": 1.5, "centre_eV": -4.97, "lower_mark_eV": -6.8, "upper_mark_eV": -3.2}, "C 2p": {"electrons_per_atom": 3.0, "centre_eV": -7.09, "lower_mark_eV": -9.6, "upper_mark_eV": -5.8}, "S 3p": {"electrons_per_atom": 4.6, "centre_eV": -3.33, "lower_mark_eV": -6.4, "upper_mark_eV": -1.9}}, "shares_within_0.3_eV_of_the_valence_band_top_percent": {"Fe 3d": 80, "S 3p": 7, "Ge 4s": 4, "Ge 4p": 3, "the rest": 5}, "shares_within_0.3_eV_of_the_conduction_band_bottom_percent": {"Fe 3d": 68, "S 3p": 16, "Ge 4s": 5, "Ge 4p": 3, "the rest": 7}, "shares_of_the_highest_filled_state_percent": {"Fe 3d": 81, "S 3p": 8, "Ge 4p": 3, "Ge 4s": 2, "the rest": 5}, "shares_of_the_lowest_empty_state_percent": {"Fe 3d": 80, "S 3p": 10, "Ge 4p": 3, "Ge 4s": 2, "the rest": 5}}, "structure": {"cell": {"a": 9.368, "c": 14.181}, "sites": [["N", "2a", 0, 0, 0], ["N", "2c", 0, 0.5, 0.25], ["H", "8g", -0.0265, 0.151, 0.1058], ["H", "8g", 0.0702, 0.8539, 0.8966], ["H", "8g", 0.0628, 0.6414, 0.1445], ["H", "8g", 0.1014, 0.6244, 0.3536], ["H", "8g", 0.0501, 0.283, 0.2343], ["H", "8g", 0.2003, 0.9001, 0.9838], ["Fe", "2b", 0, 0, 0.5], ["Ge", "8g", 0.0684, 0.6797, 0.6603], ["C", "8g", 0.0306, 0.3748, 0.1889], ["C", "8g", 0.06, 0.1146, 0.0609], ["S", "4f", 0, 0.5, 0.5653], ["S", "8g", 0.1152, 0.2461, 0.7479], ["S", "8g", 0.146, 0.1592, 0.421]], "relaxed_in": "r²SCAN+rVV10", "starting_structure": "a calculated one from the Materials Project"}, "ground_state": {"method": "r²SCAN+rVV10", "program": "our DFT code", "energy_above_hull_meV_per_atom": 60, "magnetic_order": "antiferromagnetic"}, "notes_on_the_results": {"notes": ["The remaining notes are on the crystal's structure and ground state.", "The spins lie 9.4 Å or more apart and hardly couple, so they would be paramagnetic at all but the lowest temperatures."]}, "run_times": {"this_property": ["Our DFT code, r²SCAN+rVV10 single point with density of states (98 atoms, 3×3×3 k-mesh, 144-point k-mesh for the density of states, spin-polarised): 9.5 min on 16 vCPUs (AMD EPYC)."]}}